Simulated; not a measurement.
{"film": "amorphous In–Ga–Zn oxide (In:Ga:Zn = 1:4:1)", "defect": "an oxygen vacancy", "method": "Plane-wave PAW DFT in VASP 6.6.1, with the potentials In_d, Ga_d_GW, Zn, O and H, at 450 eV, in a periodic amorphous cell of about 72 metal atoms, made self-consistent at the one k-point (¼, ¼, ¼). Each run begins with a rough one in PBEsol, which in a charged cell gives a BRMIX warning, as it starts from neutral atoms. Every run is a single point at a structure that r²SCAN relaxed in our DFT code, in a cell that a learned potential had quenched. A defect's structure is a minimum from a search about one site. It needn't be the lowest there, nor its charge the stable one. The cell has one defect for about 100 O, and a uniform background cancels any charge. Its O are matched to the perfect film's by the least movement, which also names any vacant site, and a distance from the defect is from the nearest of that site and its H. r²SCAN and LAK are meta-GGAs, and HSE06 is a screened hybrid. A shift is a core electron's binding energy, as XPS sees it, less its element's mean in the perfect cell. An initial-state shift has no hole, and is that of the depth of r²SCAN's 1s level, for the metals too. A shift with the hole comes from the cost in total energy of taking an electron from one atom's O 1s, In 3d, Ga 2p or Zn 2p shell and out of the cell, while the valence electrons relax, without spin, and the atoms and the other core electrons are held. That cost less the 1s level's depth is set against its mean over eight O, or two atoms of that metal, drawn at random from the perfect cell, and the difference is added to the initial-state shift. A defect's cell is aligned with the perfect one on the levels of the half of the atoms that lie furthest from the defect. The atoms described are any hydroxyl's O, the nearest metal to any H on metal and, where electrons are trapped, the nearby metal or pair of metals whose spheres gain most s electrons in r²SCAN. Beside an H, those must also match the metals that hold the electrons in our DFT code. If that leaves no O or no metal, the most changed one is added, which is that within 4 Å whose 1s level the defect moves most, up or down. In, Ga and Zn count as bonded to O within 2.65, 2.35 and 2.5 Å, and to H within 2.45, 2.2 and 2.25, and H to O within 1.3.", "film's_making": "The film is modelled by 8 cubic, periodic and stoichiometric cells of 174 atoms, with no surface and no hydrogen of their own. A learned potential cooled each from a melt, at 10 K/ps from 1,900 to 700 K, at no pressure. r²SCAN relaxed the cells to zero pressure, though a cube keeps a shear stress of about 1 GPa, and aged them: it put a vacancy (neutral, and +2) or a proton at each O, or a hydride beside each metal atom, relaxed, undid that and relaxed again, and kept any form that was over 0.04 eV lower with no O–O or metal–metal bond. A wider search can still find lower ones. A sputtered or ALD film isn't made so, and its structure may differ.", "known_errors": "An initial-state shift can have the wrong sign beside a defect: in our first 450 or so defects, r²SCAN's hole added 0.4 to 1.0 eV at a hydroxyl, and took 0.3 to 1.0 eV from a metal with trapped electrons, 0.2 ± 0.1 from a hydride's metal and 0.1 ± 0.2 from an O beside a vacancy. Beside a charged defect that was alone, with no free carriers, the shifts would be roughly 0.2 eV higher for each positive charge and lower for each negative one, which can be 100% of them, and that isn't added. The few drawn atoms leave the zero of the shifts with a hole unsure by about 0.04 eV, or 8% of a shift of 0.5 eV. In five defects' cells, a cutoff of 600 eV or four k-points moved r²SCAN's shifts by at most 0.01 eV, or 2% of their mean size. Between gases, such shifts were within about 5% of those of PySCF with all electrons, though each metal had only two or three gases. No larger cell was tried, and no second code has repeated a film.", "lab_check": "Against hydroxyls' measured O 1s shifts in eight crystalline hydroxides and oxyhydroxides, r²SCAN's were 14% (0.16 eV) off on average, mostly too small, which passes our bar of 25%. LAK's and HSE06's were 12% off. In amorphous InGaZnO₄, ZnGa₂O₄ and ZnAl₂O₄, seven separations of O 1s from a metal's line, less the same in that metal's own oxide, were 92% (0.23 eV) off in r²SCAN, which misses that bar, though the sources themselves scatter by 0.1 to 0.3 eV. The shifts of metal–metal bonds in GaSe and InSe had the right sign and were 33% too small, but are too few for a test. No shift at a vacancy or a hydride was checked.", "series": "XPS shifts: oxygen vacancies in amorphous In–Ga–Zn oxide (In:Ga:Zn = 1:4:1)", "cell": {"name": "cell 8, site 169", "atoms_with_no_defect": "In12 Ga48 Zn12 O102", "side_Å": 12.8, "film's_density_g/cm³": 5.53}, "charge": "+2", "metals_about_the_vacant_site_in_the_perfect_film": "InGa2Zn", "atoms_within_4_Å_of_the_defect_or_described_below,_by_their_numbers_in_this_cell,_xyz_in_Å": "the vacant site: 0.00 0.00 0.00; In 5: -1.11 -1.23 1.68; Ga 58: -2.13 -0.40 -1.17; Zn 62: 2.51 -0.98 -0.42; O 171: -1.97 1.48 -1.21; Ga 36: 0.48 2.76 0.40; O 149: 0.54 2.43 -1.46; O 83: -2.74 -0.76 0.57; O 97: -1.44 -2.11 -1.49; O 95: -1.07 2.42 1.34; O 85: 0.26 -2.81 0.95; O 165: 2.74 0.84 -1.07; O 92: 2.54 -0.90 1.46; O 124: 1.80 2.03 1.43; O 125: 1.68 -2.14 -1.63; Zn 71: 1.67 0.53 2.68; O 155: 0.46 -1.08 3.00; Ga 39: -0.74 1.75 -2.73; O 127: -1.51 0.11 -3.23; In 9: 0.13 -3.51 -1.05; O 104: -2.12 0.23 3.01; Ga 22: 1.77 -2.46 2.20; Ga 45: 3.29 1.87 0.36; Ga 51: 2.20 1.80 -2.58", "about_this_form": ["The film doesn't go back once this defect is undone, so its changes include a lasting rearrangement."], "atoms": [{"line": "O 1s of atom 127", "is": "the most changed O within 4 Å", "neighbours_(and_how_many_O_each_metal_has)": "Ga at 1.79 Å (4 O), Ga at 1.88 Å (5 O), Ga at 2.21 Å (5 O)", "from_the_defect_Å": 3.57, "in_the_perfect_film": "Ga at 1.81 Å (4 O), Ga at 1.92 Å (5 O), Ga at 1.97 Å (5 O)", "moved_from_there_Å": 0.22, "initial-state_shift_in_r²SCAN_eV": -0.41, "of_which_the_change_from_the_perfect_film_eV": -0.75, "shift_with_the_hole_eV": {"r²SCAN": -0.43, "LAK": -0.43, "HSE06": -0.42}}, {"line": "Zn 2p of atom 71", "is": "the most changed metal within 4 Å", "neighbours": "O at 1.96, 2.04, 2.04, 2.07 and 2.25 Å; nearest metal Ga at 3.03 Å", "from_the_defect_Å": 3.2, "in_the_perfect_film": "O at 1.94, 2.00, 2.05, 2.09 and 2.39 Å; nearest metal Ga at 2.81 Å", "moved_from_there_Å": 0.25, "initial-state_shift_in_r²SCAN_eV": -0.32, "of_which_the_change_from_the_perfect_film_eV": -0.41, "shift_with_the_hole_eV": {"r²SCAN": -0.22, "LAK": -0.18, "HSE06": -0.21}}], "other_atoms_within_4_Å": {"columns": "the atom (and its neighbours), its distance from the defect in Å, its initial-state shift in r²SCAN, and the change in that from the perfect film, in eV", "rows": ["In 5 (5 O, was 6 O) 2.36 0.29 0.32", "Ga 58 (5 O) 2.46 0.01 -0.17", "Zn 62 (4 O) 2.73 -0.16 0.22", "O 171 (InGa2) 2.75 -0.35 0.14", "Ga 36 (4 O) 2.83 0.18 -0.01", "O 149 (Ga3Zn) 2.89 0.13 0.02", "O 83 (In2Ga, was In2Ga2) 2.90 0.02 -0.05", "O 97 (InGa2) 2.96 -0.21 0.20", "O 95 (InGa2) 2.96 0.05 0.13", "O 85 (In2Ga2) 2.97 0.00 0.16", "O 165 (Ga2Zn) 3.06 -0.39 0.02", "O 92 (GaZn2, was Ga2Zn2) 3.06 -0.87 -0.47", "O 124 (Ga2Zn) 3.07 0.08 -0.01", "O 125 (InGaZn) 3.17 -0.46 0.07", "O 155 (In2GaZn) 3.22 -0.11 0.18", "Ga 39 (5 O) 3.32 -0.33 -0.26", "In 9 (6 O) 3.66 -0.40 0.08", "O 104 (In3Ga) 3.69 -0.22 -0.19", "Ga 22 (6 O) 3.74 -0.14 -0.10", "Ga 45 (4 O) 3.81 -0.27 -0.09", "Ga 51 (5 O) 3.84 -0.11 -0.13"]}, "initial-state_shifts_in_r²SCAN_of_the_cell's_101_O": {"mean_change_from_the_perfect_film_of_the_13_within_4_Å_eV": -0.04, "greatest_eV": {"here": 0.89, "at_the_same_sites_in_the_perfect_film": 0.79}, "number_over_+0.8_eV": {"here": 2, "at_the_same_sites_in_the_perfect_film": 0}}, "rough_addition_to_the_shifts_beside_the_defect_if_it_were_alone,_with_no_background_or_free_carriers,_as_a_point_charge_in_the_film's_calculated_static_permittivity_eV": 0.44, "mean_seconds_for_one_hole_on_16_vCPUs,_with_the_last_two_starting_from_r²SCAN's_orbitals": {"the start in PBEsol": 329, "r²SCAN": 484, "LAK": 441, "HSE06": 3442}, "run_times": ["r²SCAN ground state, with core levels and field gradients, in VASP, 2 runs (173 to 174 atoms): 751 to 799 s each on 16 vCPUs (AMD EPYC).", "single points with a core hole in r²SCAN, then LAK, then HSE06, in VASP, 2 runs (173 atoms): 4,127 to 5,269 s each on 16 vCPUs (AMD EPYC, Intel Xeon).", "LAK ground state, with core levels and field gradients, in VASP (173 atoms): 742 s on 16 vCPUs (AMD EPYC).", "HSE06 ground state, with core levels and field gradients, in VASP (173 atoms): 4,001 s on 16 vCPUs (AMD EPYC)."]}